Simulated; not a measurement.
{"formula": "La4Ti3O12", "space_group": "P-1", "property": "Bader charges", "method": {"name": "r²SCAN, with Bader's analysis of the density", "program": "our DFT code", "known_error": "In our tests on over 100 crystals, our DFT code's and VASP's mean charges of an element differed by 0.01 e in the median, and by about 0.3 e at most, in perchlorates, where our DFT code's match a calculation with all the electrons."}, "notes": ["Sites are numbered by element in the order of the structure's list, and are given only where an element's atoms differ by 0.05 e or more.", "A Bader charge is not an oxidation state: in a salt it's usually smaller, and in an alloy it also counts how the atoms share the space.", "Our own script averages the atoms' charges, and gives any maximum of the density on a bond between two like atoms of a non-metal or metalloid to those atoms.", "The remaining notes are on the crystal's structure and ground state.", "The gap in r²SCAN is typically 20 to 30% too narrow, by our tests."], "caution": "The crystal's structure or ground state is in some doubt; see the notes after the results.", "structure": {"cell": {"a": 5.537, "b": 5.646, "c": 7.913, "alpha": 91.42, "beta": 90.72, "gamma": 90.51}, "sites": [["La", "2i", 0.0113, 0.5392, 0.2678], ["La", "2i", 0.4891, 0.069, 0.2729], ["Ti", "1a", 0, 0, 0], ["Ti", "1b", 0, 0, 0.5], ["Ti", "1e", 0.5, 0.5, 0], ["O", "2i", 0.0777, 0.0104, 0.7569], ["O", "2i", 0.176, 0.2864, 0.4653], ["O", "2i", 0.2194, 0.2765, 0.0457], ["O", "2i", 0.2731, 0.7849, 0.0469], ["O", "2i", 0.2837, 0.8242, 0.4575], ["O", "2i", 0.412, 0.5158, 0.7732]], "relaxed_in": "r²SCAN", "starting_structure": "a calculated one from the Materials Project"}, "values": {"mean_charges_e": {"La": 2.16, "Ti": 2.3, "O": -1.3}, "charges_of_unlike_sites_e": {"Ti1": 2.33, "Ti2": 2.27, "Ti3": 2.31, "O1": -1.33, "O2": -1.28, "O3": -1.32, "O4": -1.32, "O5": -1.28, "O6": -1.25}, "mean_basin_volumes_Å3": {"La": 17.7, "Ti": 6.8, "O": 13.0}}, "ground_state": {"method": "r²SCAN", "program": "our DFT code", "energy_above_hull_meV_per_atom": 84, "magnetic_order": "none"}, "notes_on_the_results": {"notes": ["The remaining notes are on the crystal's structure and ground state.", "Another structure of this formula, a measured one (COD 1526720) in space group R-3, lies 75 meV per atom below the crystal."]}, "run_times": {"this_property": ["Our DFT code, r²SCAN single point with Bader charges (19 atoms, 150 k-points): 18 s on 16 vCPUs (AMD EPYC)."]}}